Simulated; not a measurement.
{"formula": "Sn2GeI6", "space_group": "P-31m", "property": "electric field gradients and quadrupole couplings", "method": {"name": "r²SCAN+rVV10", "program": "dft", "known_error": "In our tests on 74 crystals, 83 quadrupole couplings of various elements lay typically 10% from the measured ones, and within 25% four times in five, though small ones can be far off."}, "notes": ["The gradients are for atoms at rest. Vzz is the tensor's principal value of largest size. A coupling is the size of eQVzz/h, for the isotope's tabulated quadrupole moment Q (Stone, IAEA, INDC(NDS)-0833, 2021).", "Spin–orbit coupling is left out, which can move the gradients at and beside Sn and I. In our tests it moved some heavy elements' by next to nothing, and Bi's in Bi₂Se₃ by over half.", "The remaining notes are on the crystal's structure and ground state.", "The gap of a halide in r²SCAN+rVV10 is typically 25 to 35% too narrow, by our tests.", "With spin–orbit coupling a gap in r²SCAN+rVV10 is usually too narrow, so it needn't be nearer the real one than the gap without."], "caution": "Some of these results are doubtful; see the notes after them.", "values": {"sites": {"Sn": {"Vzz_1e21_V_per_m2": 0.98, "asymmetry": 0.0}, "Ge": {"Vzz_1e21_V_per_m2": 0.27, "asymmetry": 0.0, "isotope": "73Ge", "quadrupole_coupling_size_MHz": 1.26, "highest_NQR_line_MHz": 0.211}, "I": {"Vzz_1e21_V_per_m2": 4.22, "asymmetry": 0.85, "Vzz_axis": "towards a neighbouring Ge", "isotope": "127I", "quadrupole_coupling_size_MHz": 70.2, "highest_NQR_line_MHz": 19.0}}}, "structure": {"cell": {"a": 7.618, "c": 6.999}, "sites": [["Sn", "2c", "1/3", "2/3", 0], ["Ge", "1a", 0, 0, 0], ["I", "6k", 0.3176, 0, 0.2596]], "relaxed_in": "r²SCAN+rVV10", "starting_structure": "a calculated one from the Alexandria database"}, "ground_state": {"method": "r²SCAN+rVV10", "program": "dft", "energy_above_hull_meV_per_atom": 5, "magnetic_order": "none"}, "notes_on_the_results": {"notes": ["By Löwdin's projections, I's p orbital along the axis of Vzz holds 1.71 electrons, and the two across it 1.74 each on average. These counts move charge from anions to cations, so they compare only between sites with like neighbours, and to about 0.03 electron. In our tests an imbalance of under 0.2 electron followed the gradient poorly.", "Where the asymmetry is near 1, Vzz's sign and axis say little."]}, "run_times": {"this_property": ["r²SCAN+rVV10 single point with electric field gradients (9 atoms, 150 k-points): 34 s on 4 vCPUs (Intel Xeon).", "r²SCAN+rVV10 single point (9 atoms, 150 k-points): 39 s on 4 vCPUs (Intel Xeon).", "Together these used 4.9 vCPU-minutes."]}}